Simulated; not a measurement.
{"formula": "Li2PrIrH8", "space_group": "P-3m1", "property": "effective masses", "method": {"name": "r²SCAN without spin–orbit coupling or phonons, as the bare bands' conductivity masses, averaged over each edge's carriers at 300 K", "program": "Our DFT code and BoltzTraP2 26.3.1", "known_error": "We have no test on the edges of a gap that may lie between d levels, whose masses depend strongly on the functional."}, "notes": ["A carrier's mass is the harmonic mean over directions.", "The distance to the next band is the least at one k-point, among the states within 0.1 eV of the edge.", "Real 4f levels, which are left out, can lie within the gap, and then take the place of a band edge.", "The remaining notes are on the crystal's structure and ground state.", "Pr is calculated as trivalent, with its 4f electrons held in the core, so their moment and levels are left out. Its PAW file is pslibrary's, regenerated with an added f projector that was set by agreement with VASP.", "The gap in r²SCAN is usually too narrow, but the 4f levels that are left out, above all Pr's and Tb's, can really lie inside a wide gap, and make the real one narrower still.", "The ground state's values with spin–orbit coupling are our DFT code's without it, plus the changes that VASP finds in r²SCAN, since our DFT code can't add it with our PAW files that hold 4f electrons in the core."], "structure": {"cell": {"a": 4.504, "c": 6.252}, "sites": [["Li", "2d", "1/3", "2/3", 0.3836], ["Pr", "1a", 0, 0, 0], ["Ir", "1b", 0, 0, 0.5], ["H", "2d", "1/3", "2/3", 0.0541], ["H", "6i", 0.1705, 0.8295, 0.6578]], "relaxed_in": "r²SCAN", "starting_structure": "a calculated one from the Alexandria database"}, "values": {"electron_mass_mₑ": 0.62, "electron_masses_by_direction_mₑ": {"in the ab plane": 0.71, "along c": 0.5}, "electron_density_of_states_mass_mₑ": 1.3, "effective_density_of_conduction_states_at_300_K_per_cm3": 3.9e+19, "conduction_bottom_at": "M", "distance_to_the_next_conduction_band_eV": 1.29, "hole_mass_mₑ": 0.35, "hole_masses_by_direction_mₑ": {"in the ab plane": 0.24, "along c": 6.5}, "hole_density_of_states_mass_mₑ": 0.68, "effective_density_of_valence_states_at_300_K_per_cm3": 1.4e+19, "valence_top_at": "Γ", "distance_to_the_next_valence_band_eV": 0.83}, "ground_state": {"method": "r²SCAN", "program": "our DFT code", "energy_above_hull_meV_per_atom": 14, "magnetic_order_without_4f_moments": "none"}, "run_times": {"this_property": ["Our DFT code, r²SCAN single point with band energies, 2 runs (12 atoms, 100 k-points): 9 s (bands at 62 k-points) and 12 s (bands at 158 k-points) on 4 vCPUs (Intel Xeon).", "Our DFT code, r²SCAN single point with band energies, 4 runs (12 atoms, 100 k-points): from 5 s (bands at 252 k-points) to 7 s (bands at 183 k-points) on 16 vCPUs (Intel Xeon), summing to 23 s.", "BoltzTraP2, band interpolation and Boltzmann transport (12 atoms, 3 bands, 619 irreducible k-points): 34 s on 4 vCPUs (AMD EPYC).", "Together these used 9.8 vCPU-minutes."]}}